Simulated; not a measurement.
{"formula": "SnSiS3", "space_group": "P2_1/c", "property": "lattice thermal conductivity", "of": {"temperature_K": 600}, "method": {"name": "the phonons' Boltzmann equation with three-phonon, four-phonon and isotope scattering, and wave-like tunnelling between branches, on forces from r²SCAN+rVV10", "program": "The DFT code, phono3py 4.13 and FourPhonon 1.3, with our own scripts for the force constants", "known_error": "Our test against measurement left out runs that failed such a check."}, "notes": ["The crystal is taken as perfectly ordered, and any mixing of its elements on one kind of site, as in a solid solution, would usually lower the conductivity, and greatly if their masses differ widely.", "An element's sites are numbered in the order in which the structure lists them.", "Wavevectors q are in the reciprocal axes of the conventional cell.", "The values leave out spin–orbit coupling.", "The remaining notes are on the crystal's structure and ground state.", "The gap in r²SCAN+rVV10 is typically 20 to 30% too narrow, by our tests."], "caution": "Some of these results are doubtful; see the notes after them.", "structure": {"cell": {"a": 7.249, "b": 10.421, "c": 6.641, "beta": 105.9}, "sites": [["Sn", "4e", 0.134, 0.0671, 0.2861], ["Si", "4e", 0.3073, 0.7156, 0.4839], ["S", "4e", 0.0551, 0.6739, 0.9043], ["S", "4e", 0.2233, 0.5215, 0.4229], ["S", "4e", 0.4967, 0.7295, 0.7979]], "relaxed_in": "r²SCAN+rVV10", "starting_structure": "a calculated one from the Alexandria database"}, "values": {"conductivity_W_per_m_K": null}, "ground_state": {"method": "r²SCAN+rVV10", "program": "dft", "energy_above_hull_meV_per_atom": 0, "magnetic_order": "none"}, "notes_on_the_results": {"notes": ["The conductivity isn't settled, since much of the heat would pass by tunnelling between modes, which this method overestimates in a crystal of weakly bound layers, chains or molecules.", "The solution itself came to 0.75 W/(m K), as a mean over directions. That and the figures below may be far off, and count as no values. The force constants were fitted to the forces in 70 randomly displaced supercells, with Born charges found by perturbation theory with r²SCAN.", "By direction, the solution came to 0.46 W/(m K) along a, 0.58 along b and 1.27 along c, and its principal values are 0.40, 0.58 and 1.27. The lowest lies 2° from the normal to b and c. The lowest isn't settled, since much of it is tunnelling between modes, which this method overestimates across weakly bound layers or chains.", "The heat capacity is 1.65 MJ/(m³ K). In displacements as large as classical thermal motion's, the cubic forces are 23% of the harmonic ones. The strongest bonds set that figure, which says little of a loosely held atom. Over all the modes, most of which carry little heat, the phonons' widths are on average 7.1% of their frequencies. Four-phonon collisions make 25% of the scattering of those that carry the heat.", "Half of the heat is carried by phonons below 30 cm⁻¹, and nine tenths below 460, in a spectrum that reaches 609 and whose widest gap runs from 288 to 378. Half is carried by free paths of over 11 nm, in modes that hold 0.51% of the heat capacity. Half is carried by phonons that are faster than 2.0 km/s, and half by those that live longer than 5.0 ps. These medians follow whichever modes still carry the heat, so more scattering can raise them.", "By frequency, in steps of 100 cm⁻¹ from zero, the shares of the heat are 74, 8, 4, 2, 5 and 7%. By branch, counted from the lowest at each wavevector, the first 6 carry 19, 24, 22, 1, 1 and 1%, and the other 54 together 32%.", "These are the 8 modes with the largest shares of the heat on this mesh of 315 wavevectors, each with its number of equivalent wavevectors, its frequency, speed and lifetime, and their joint share: branch 3 at q = (0, 0, 1/9), ×2, 27 cm⁻¹, 4.2 km/s, 20 ps, 5.7%; branch 1 at q = (0, 0, 1/9), ×2, 14 cm⁻¹, 2.5 km/s, 43 ps, 4.3%; branch 3 at q = (1/7, 0, −1/9), ×2, 29 cm⁻¹, 3.9 km/s, 12 ps, 3.5%; branch 3 at q = (1/7, 0, 0), ×2, 17 cm⁻¹, 2.5 km/s, 19 ps, 2.4%; branch 3 at q = (0, 1/5, 0), ×2, 18 cm⁻¹, 2.5 km/s, 17 ps, 2.2%; branch 2 at q = (1/7, 0, 0), ×2, 14 cm⁻¹, 1.9 km/s, 30 ps, 2.2%; branch 2 at q = (0, 0, 1/9), ×2, 15 cm⁻¹, 2.4 km/s, 21 ps, 2.0%; branch 2 at q = (0, 1/5, 1/9), ×4, 20 cm⁻¹, 2.3 km/s, 11 ps, 2.0%. The modes nearest Γ also stand for the longer waves that the mesh misses, so their shares, and those of the lowest frequencies, depend on the mesh. The four-phonon rates are sampled at random, so the lifetime and share of a mode that is scattered mostly that way can be far off.", "It would be 26% higher without four-phonon scattering, 1% higher with one isotope of each element, and the same by relaxation times. Tunnelling between modes gives 30% of it, or 0.23 W/(m K), which is left out of the shares of the heat above. Our own correction for the longest sound waves, which phono3py's mesh samples poorly, gives 12% of the conductivity. In grains of 100 nm, whose walls scatter every phonon, it is 0.65 W/(m K), or 87% as much. That includes 0.23 W/(m K) of tunnelling, which was calculated again with the walls' scattering added to the modes' widths. Of the heat in those grains, tunnelling aside, half is carried below 35 cm⁻¹ and nine tenths below 475, and the lowest three branches carry 57%. Tunnelling isn't calculated again for the mean values without four-phonon scattering and with one isotope of each element, but is held at 0.23 W/(m K).", "By the fitted force constants, the lowest optical mode at Γ is 45 cm⁻¹, with 91% of its kinetic energy on Sn; and the lowest mode of the waves that double the cell, at q = (1/2, 1/2, 0), is 28 cm⁻¹, with 53% of its kinetic energy on Sn, 36% on S (15% on S3 and 10% on S1) and 12% on Si. Under 40 cm⁻¹ the fit can be off by tens of cm⁻¹, and can hide a weak instability. A mode can be low because its atoms are heavy, so these shares needn't show which atom is held most loosely.", "At 600 K its phonons are strongly damped. Heat then also shifts their frequencies, which is left out, and can change the value by a third or more.", "A separate calculation of its harmonic spectrum, by frozen waves, found no imaginary mode at its own wavevectors."]}, "run_times": {"this_property": ["Drawing of randomly displaced supercells: 1 s on 4 vCPUs (Intel Xeon).", "r²SCAN+rVV10 single point, 74 runs: from 9 s (60 atoms, 4 k-points) to 33 s (100 atoms, 6 k-points) on 16 vCPUs (AMD EPYC), summing to 21 min.", "r²SCAN DFPT permittivity and Born charges with their ground state (20 atoms, 32 k-points, further k-points of its own for the field's response): 1.9 min on 16 vCPUs (AMD EPYC).", "phono3py and FourPhonon, phonon Boltzmann transport with three-phonon scattering and randomly sampled four-phonon processes, after a fit of force constants to given forces (20 atoms, 315 three-phonon q-points): 6.4 min on 16 vCPUs (AMD EPYC).", "Together these used 7.8 vCPU-hours."]}}